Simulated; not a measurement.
{"series": "Knocking atoms off a monolayer of MoS₂, then modified (added H: 12 in the cell, or 8.6 per nm²), along the normal", "what_changes": "the kicked atoms", "about": "These values are gathered from the members' own records, and the series may have further members that aren't given here. A pair of members is compared in the methods that have both. The methods disagree on it if two put it in opposite orders, each by more than any stated margin, and it's otherwise too close to tell if one is within that margin. Signs are counted likewise. A percentage is null where the mean size is within the margin. Agreement between methods doesn't show that they're right.", "quantities": [{"quantity": "the frozen removal energy, in eV", "methods_and_checks": ["In VASP, on few k-points. The energy to take the kicked atoms far away with every atom frozen, theirs and the slab's, as single points on the r²SCAN structure. The slab and the free atoms are each neutral, and each the lowest that a few starting spins led to. The other methods start from r²SCAN's electronic states, and only rVV10 has long-range dispersion. Nothing relaxes, so it's more than a desorption energy. It can't be measured."], "members": [{"member": "H₂S from atom 32, with 1 bond to Mo", "r²SCAN": 0.43, "r²SCAN+rVV10": 0.68, "PBEsol": 0.76, "RPBE": -0.21, "HSE06": 0.39}, {"member": "SH from atom 42, with 1 bond to Mo", "note": "Its own record lists doubts.", "r²SCAN": 2.0, "r²SCAN+rVV10": 2.21, "PBEsol": 2.6, "RPBE": 1.58, "HSE06": 1.88}], "agreement": {"margin": 0.1, "all methods": {"on_each_member's_sign": {"agree": 1, "disagree": 1}, "on_each_pair's_order": {"agree": 1, "disagree": 0}}, "r²SCAN+rVV10 against r²SCAN": {"on_each_member's_sign": {"agree": 2, "disagree": 0}, "on_each_pair's_order": {"agree": 1, "disagree": 0}, "mean_difference": 0.23, "mean_absolute_difference_as_percent_of_the_mean_size": 18.9, "mean_absolute_difference_in_changes_between_members_as_percent_of_their_mean_size": 2.5}, "PBEsol against r²SCAN": {"on_each_member's_sign": {"agree": 2, "disagree": 0}, "on_each_pair's_order": {"agree": 1, "disagree": 0}, "mean_difference": 0.465, "mean_absolute_difference_as_percent_of_the_mean_size": 38.3, "mean_absolute_difference_in_changes_between_members_as_percent_of_their_mean_size": 17.2}, "RPBE against r²SCAN": {"on_each_member's_sign": {"agree": 1, "disagree": 1}, "on_each_pair's_order": {"agree": 1, "disagree": 0}, "mean_difference": -0.53, "mean_absolute_difference_as_percent_of_the_mean_size": 43.6, "mean_absolute_difference_in_changes_between_members_as_percent_of_their_mean_size": 14.0}, "HSE06 against r²SCAN": {"on_each_member's_sign": {"agree": 2, "disagree": 0}, "on_each_pair's_order": {"agree": 1, "disagree": 0}, "mean_difference": -0.08, "mean_absolute_difference_as_percent_of_the_mean_size": 6.6, "mean_absolute_difference_in_changes_between_members_as_percent_of_their_mean_size": 5.1}}}]}